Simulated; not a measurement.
{"formula": "Ba3VO5", "space_group": "P4/ncc", "property": "refractive index and optical absorption", "method": {"name": "r²SCAN+U by independent particles, moved to HSE06's gap, without excitons, local fields, phonons or spin–orbit coupling", "program": "dft", "known_error": "We have no test on magnets, and in our tests on 54 other crystals with direct gaps over 1.2 eV, it missed the refractive index measured below the gap by 3% on average."}, "notes": ["The onsets share the error of HSE06's gap. In our tests on seven magnetic oxides of Ti or V, HSE06's gap was 0.9 to 2.2 eV wider than the measured one.", "The remaining notes are on the crystal's structure and ground state.", "r²SCAN+U can choose the wrong magnetic order, or give one to a crystal that really has none.", "A U can give moments to a compound with one d electron that really has none, as it does the metal SrVO₃, and VO₂, whose ions really pair."], "caution": "Some of these results are doubtful; see the notes after them.", "structure": {"origin_choice": 2, "cell": {"a": 7.287, "c": 11.93}, "sites": [["Ba", "4c", 0.25, 0.25, -0.0037], ["Ba", "8f", 0.0685, 0.9315, 0.25], ["V", "4b", 0.75, 0.25, 0], ["O", "4c", 0.25, 0.25, 0.2778], ["O", "16g", 0.0992, 0.6327, 0.4056]], "relaxed_in": "r²SCAN+U (U = 1 eV on V)", "starting_structure": "a guess, made by putting other elements into another crystal's structure, and relaxing or resizing it with learned potentials"}, "values": {"refractive_index_at_long_wavelengths": 1.93, "electronic_permittivity": 3.73, "refractive_index_at_589_nm": 1.97, "refractive_index_at_589_nm_by_polarisation": {"across c": 1.96, "along c": 1.99}, "birefringence_at_long_wavelengths": 0.026, "birefringence_at_589_nm": 0.023, "abbe_number": null, "onset_of_direct_absorption_at_1_per_μm_eV": 3.51, "onset_above_band_gap_eV": 0.98, "onset_of_direct_absorption_at_10_per_μm_eV": 5.78, "direct_absorption_at_589_nm_per_μm": 0, "efficiency_of_an_ideal_solar_cell_0.5_μm_thick_by_direct_absorption_percent": 2.3}, "ground_state": {"method": "r²SCAN+U", "program": "dft", "energy_above_hull_meV_per_atom": 0, "magnetic_order": "antiferromagnetic", "kind_of_order_is_decided_in_this_method": false}, "notes_on_the_results": {"notes": ["Every transition is moved up by 1.52 eV, which makes the least direct gap 2.54 eV, as in HSE06. That is also its band gap.", "The transition across r²SCAN+U's least direct gap, at Z, is forbidden or nearly so: its Kane energy 2|p|²/m is under 0.01 eV. No transition at that point up to 3.0 eV higher has a mean Kane energy of 1 eV.", "Direct absorption that is under 1 per μm, but can still matter in a thick piece, begins at the least direct gap of 2.54 eV.", "Some polarisation reaches 1 per μm at 3.49 eV, and at 4.32 eV all of them do, a spread of 0.83 eV. By axis, it is first reached at 3.49 eV across c and 4.32 eV along c. In between, the strongest absorption falls back to 0.53 per μm, at 4.24 eV.", "Up to 10 eV, the mean ε₂, smoothed, has peaks of 0.40 at 3.8 eV, 5.3 at 8.1 eV and 6.3 at 9.2 eV.", "The mean index rises by 0.0339 from 656 to 486 nm, for an Abbe number of 28.6, which doesn't count, since the crystal absorbs at or near those wavelengths.", "Sunlight (AM1.5G) offers 5.8 mA/cm² above the band gap of 2.53 eV, of which a film 500 nm thick on a mirror, with no reflection at its front, absorbs 1.1. With only the radiative loss of a perfect absorber with that gap, a film's efficiency would be 2.3%. That is as uncertain as the absorption near the edge.", "The shift exceeds the gap that it corrects, so the strength of the absorption near the edge is uncertain. Where that absorption is strong, the index is uncertain too, even at long wavelengths. In a magnet one shift for all transitions is crude, and those within an ion's own shell, which colour many such crystals, are missing.", "The remaining notes are on the crystal's structure and ground state.", "The magnetic order is undecided, since the lowest states are too close to rank with confidence.", "The gap depends on the order: in r²SCAN+U and on the same k-points, another state, with a net moment of 0.5 μB per formula unit, has a gap that is 0.08 eV narrower."]}, "run_times": {"this_property": ["HSE06 single point with band energies (36 atoms, 18 k-points, bands at 4 k-points, spin-polarised): 96 s on 32 vCPUs (AMD EPYC).", "r²SCAN+U single point with independent-particle optics, 2 runs (36 atoms, 64 k-points, spin-polarised): 1.7 min (1 k-point for the optics, 129 empty bands) and 37 min (206 empty bands) on 16 vCPUs (AMD EPYC).", "Together these used 11 vCPU-hours."]}}